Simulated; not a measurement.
{"formula": "Sr2PtAg3", "space_group": "Cm", "property": "electric field gradients and quadrupole couplings", "method": {"name": "r²SCAN", "program": "dft", "known_error": "These runs use's own PAW data, which differ from the ground state's."}, "notes": ["The gradients are for atoms at rest. Vzz is the tensor's principal value of largest size. A coupling is the size of eQVzz/h, for the isotope's tabulated quadrupole moment Q (Stone, IAEA, INDC(NDS)-0833, 2021). A site's number counts its element's sites in the structure's order.", "Spin–orbit coupling is left out, which can move the gradients at and beside Pt. In our tests it moved some heavy elements' by next to nothing, and Bi's in Bi₂Se₃ by over half.", "We haven't compared a gradient at Pt with measurement, so the known error doesn't cover it."], "caution": "Some of these results are doubtful; see the notes after them.", "values": {"sites": {"Sr1": {"Vzz_1e21_V_per_m2": 2.23, "asymmetry": 0.2, "isotope": "87Sr", "quadrupole_coupling_size_MHz": 16.5, "highest_NQR_line_MHz": 2.74}, "Sr2": {"Vzz_1e21_V_per_m2": 2.89, "asymmetry": 0.58, "isotope": "87Sr", "quadrupole_coupling_size_MHz": 21.3, "highest_NQR_line_MHz": 3.45}, "Pt": {"Vzz_1e21_V_per_m2": 13.5, "asymmetry": 0.63, "Vzz_axis": "at 85° to its shortest bond (to Ag)"}, "Ag1": {"Vzz_1e21_V_per_m2": -2.65, "asymmetry": 0.72}, "Ag2": {"Vzz_1e21_V_per_m2": -8.89, "asymmetry": 0.88}, "Ag3": {"Vzz_1e21_V_per_m2": 6.87, "asymmetry": 0.38}}}, "structure": {"cell": {"a": 10.955, "b": 4.67, "c": 7.592, "beta": 131.32}, "sites": [["Sr", "2a", 0, 0, 0], ["Sr", "2a", 0.0974, 0, 0.6043], ["Pt", "2a", 0.3935, 0, 0.6084], ["Ag", "2a", 0.3889, 0, 0.217], ["Ag", "2a", 0.7096, 0, 0.0157], ["Ag", "2a", 0.7163, 0, 0.4109]], "relaxed_in": "r²SCAN", "starting_structure": "a calculated one from the Alexandria database"}, "ground_state": {"method": "r²SCAN", "program": "dft", "energy_above_hull_meV_per_atom": 37, "magnetic_order": "none"}, "notes_on_the_results": {"notes": ["By Löwdin's projections in the DFT code, Pt's d orbitals hold 9.29 electrons, and dxy + dx²−y² − (dxz + dyz)/2 − dz² is −0.02, with z along the axis of Vzz. These counts move charge from anions to cations, so they compare only between sites with like neighbours, and to about 0.03 electron. A positive imbalance makes Vzz more positive, but uneven p orbitals, which aren't counted, often outweigh it.", "The gradient at Pt is what is left of large parts that cancel.", "At Sr1, Sr2, Ag1, Ag2 and Ag3, a coarser mesh of k-points may change the gradient by up to a quarter, or by 0.04 × 10²¹ V/m² where it is small.", "Where the asymmetry is near 1, Vzz's sign and axis say little."]}, "run_times": {"this_property": ["r²SCAN single point with electric field gradients (6 atoms, 2,808 k-points): 96 s on 16 vCPUs (Intel Xeon).", "r²SCAN single point with electric field gradients on a coarser k-mesh as a check (6 atoms, 1,350 k-points): 1.7 min on 4 vCPUs (Intel Xeon).", "r²SCAN single point (6 atoms, 648 k-points): 1.9 min on 4 vCPUs (Intel Xeon).", "Together these used 40 vCPU-minutes."]}}